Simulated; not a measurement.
{"formula": "Li2CaSi", "space_group": "Pmmn", "property": "orbital make-up of the electronic states", "method": {"name": "r²SCAN, with Löwdin's projections of the states", "program": "our DFT code", "known_error": "In our tests on 61 crystals, our DFT code and VASP agreed within 0.05 eV on a centre and 1 point on a share nine times in ten, but another choice of orbitals often changes a share by 10 to 60% of itself, and typically moves a centre by 0.1 eV, or by 0.3 for an early metal's d and 0.7 for a metal's p."}, "notes": ["Our DFT code projects the states on free atoms' orbitals, made orthogonal by Löwdin's method, and our own script averages over energy, so counts and shares are approximate.", "A shell's centre is the mean energy of the middle 80% of its filled states, over all its element's atoms, and its marks are the means around their 10% and 90% points. Its count includes its share of the bonds, so a formally empty shell has one too.", "Energies are from the Fermi level, and states are counted down to −17 eV. A shell may have gaps between its marks, so its centre is a mean and needn't be a level. Weight in a distant band can pull a mark far out, and the centre too.", "Densities of states are of both spins, and are converged to about 5%, except beside narrow peaks and in dips. Those at the Fermi level are averaged over about 0.1 eV, so beside a steep edge they take in its tail.", "The rest of the states lies in shells that aren't named, such as most elements' outer s, or in no orbital, as between the atoms. Most metals' empty p shells aren't projected on, so their neighbours' counts and shares take in part of that weight.", "The empty d shell of Ca is projected on for the shares, and not for the counts.", "The d shell of Ca is wide enough to take in part of the neighbours' states, so its weight at the Fermi level can be too high."], "caution": "The crystal's structure or ground state is in some doubt; see the notes after the results.", "values": {"filled_shells": {"Si 3p": {"electrons_per_atom": 4.4, "centre_eV": -1.28, "lower_mark_eV": -2.4, "upper_mark_eV": -0.5}}, "states_at_the_fermi_level_per_eV_per_atom": 0.11, "mean_states_per_eV_per_atom_in_ranges_from_the_fermi_level": {"−1.5 to 0 eV": 0.58, "−0.3 to 0 eV": 0.18, "0 to 0.3 eV": 0.063, "0 to 1.5 eV": 0.22}, "shares_at_the_fermi_level_percent": {"Si 3p": 59, "Ca 3d": 21, "the rest": 20}, "states_at_the_fermi_level_per_eV_per_atom_of_its_element": {"Ca 3d": 0.091, "Si 3p": 0.26}}, "structure": {"origin_choice": 2, "cell": {"a": 4.579, "b": 5.75, "c": 6.31}, "sites": [["Li", "4e", 0.25, 0.0264, 0.0994], ["Ca", "2a", 0.25, 0.25, 0.5684], ["Si", "2b", 0.25, 0.75, 0.7608]], "relaxed_in": "r²SCAN", "starting_structure": "a calculated one from the Open Quantum Materials Database"}, "ground_state": {"method": "r²SCAN", "program": "our DFT code", "energy_above_hull_meV_per_atom": 0, "magnetic_order": "none"}, "notes_on_the_results": {"notes": ["Within 1.5 eV of the Fermi level the density of states, per eV and atom and averaged over about 0.1 eV, is highest (1.14) at −0.85 eV. It stays above half of that from −1.28 to −0.58 eV. Within 1.5 eV of the Fermi level it is lowest (0.052) at +0.20 eV.", "The remaining notes are on the crystal's structure and ground state.", "Only estimates put some other structures of this formula higher, so one may still be lower. They rest partly on a stored DFT result in our DFT code's r²SCAN+rVV10, shifted by a fit to the scale of our DFT code's r²SCAN, and partly on a structure that a learned potential relaxed, and DFT didn't."]}, "run_times": {"this_property": ["Our DFT code, r²SCAN single point with density of states, 2 runs (8 atoms, 288 k-points, 1,848-point k-mesh for the density of states): 19 to 26 s each on 16 vCPUs (Intel Xeon).", "Of these, the runs added for the analysis of the shells (methods run: r²SCAN) used 5.1 vCPU-minutes.", "Of these, the runs added for the analysis of the Fermi level (methods run: r²SCAN) used 6.9 vCPU-minutes.", "A calculation may also rest on runs that weren't added for it."]}}